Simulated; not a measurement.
{"formula": "K2ZnO2", "space_group": "Ibam", "property": "phonon spectrum", "method": {"name": "harmonic phonons by finite displacements in r²SCAN", "program": "The DFT code for the forces and phonopy 4.13 for the interpolation, with our own scripts for the force constants and sums", "known_error": "In our tests of r²SCAN on insulators without moments, the highest optical frequency at Γ, without any longitudinal shift, was typically 1.3% from the measured one (91 crystals) and the entropy at 298 K 1.2% (62), with nine in ten within about 6 and 4%, but one soft polar mode was 30% too low."}, "notes": ["The force constants are from frozen waves at 5 distinct wavevectors, on a superlattice that is at least 10 Å across.", "The LO–TO splitting is from Born charges and ε∞ found by perturbation theory with r²SCAN.", "The sums over the modes are given whether or not the crystal survives to each temperature, and leave out anharmonicity and thermal expansion.", "An instability between the calculated wavevectors could be missed, as could a weak one to a uniform strain.", "The Debye temperature is that of a Debye spectrum with the same mean frequency, and can lie far from the usual one, which rests on the sound waves.", "The dispersion's lines are in the reciprocal axes of the conventional cell, and run from Γ up to the wave that doubles the primitive cell. A point with * is interpolated, which is least sure for the lowest branches, and can make a real mode imaginary. At ζ = 0 the longitudinal modes have their shift for that direction.", "Wavevectors q are in the reciprocal axes of the conventional cell. After ≡ comes the shortest equivalent one.", "The remaining notes are on the crystal's structure and ground state.", "The gap in r²SCAN is typically 20 to 30% too narrow, by our tests."], "structure": {"cell": {"a": 5.952, "b": 10.438, "c": 5.373}, "sites": [["K", "8j", 0.1372, 0.3475, 0], ["Zn", "4a", 0, 0, 0.25], ["O", "8j", 0.1854, 0.0957, 0]], "relaxed_in": "r²SCAN", "starting_structure": "a calculated one from the Materials Project"}, "values": {"has_imaginary_modes": false, "highest_frequency_cm-1": 505, "optical_frequencies_at_gamma_cm-1": [58, 71, 102, 106, 127, 132, 141, 148, 148, 162, 170, 176, 182, 194, 201, 244, 248, 269, 276, 328, 334, 354, 377, 390, 437, 472, 496], "frequencies_at_zone_boundary_cm-1": {"q = (0, 0, 1) ≡ (0, 1, 0)": [18, 40, 44, 77, 88, 90, 106, 118, 120, 140, 150, 153, 160, 170, 178, 183, 190, 197, 251, 252, 258, 305, 327, 332, 351, 400, 441, 465, 470, 502], "q = (1/2, 1/2, 0)": [40, 52, 62, 70, 70, 90, 103, 117, 118, 137, 146, 153, 154, 164, 176, 186, 200, 204, 256, 269, 270, 295, 330, 330, 355, 377, 437, 454, 487, 505], "q = (0, 1/2, 1/2)": [52, 52, 80, 80, 107, 107, 115, 115, 134, 134, 153, 153, 165, 165, 185, 185, 195, 195, 229, 229, 238, 238, 354, 354, 393, 393, 454, 454, 481, 481], "q = (1/2, 0, 1/2)": [68, 68, 80, 80, 99, 99, 106, 106, 115, 115, 146, 146, 172, 172, 189, 189, 202, 202, 223, 223, 244, 244, 373, 373, 394, 394, 425, 425, 490, 490]}, "dispersion_cm-1": {"(ζ, 0, 0)": {"ζ = 0": [0, 0, 0, 58, 71, 103, 106, 127, 132, 141, 148, 148, 162, 176, 182, 194, 201, 216, 244, 248, 269, 299, 328, 334, 354, 377, 437, 472, 480, 496], "ζ = 1/2*": [39, 51, 63, 71, 75, 84, 107, 107, 120, 133, 139, 155, 161, 164, 180, 185, 198, 204, 254, 263, 275, 301, 329, 332, 355, 384, 437, 448, 488, 504], "ζ = 1": [18, 40, 44, 77, 88, 90, 106, 118, 120, 140, 150, 153, 160, 170, 178, 183, 190, 197, 251, 252, 258, 305, 327, 332, 351, 400, 441, 465, 470, 502]}, "(0, ζ, 0)": {"ζ = 0": [0, 0, 0, 58, 71, 102, 106, 129, 132, 141, 148, 148, 162, 170, 176, 182, 194, 212, 248, 269, 272, 276, 328, 334, 354, 390, 437, 472, 484, 496], "ζ = 1/2*": [10, 35, 46, 74, 84, 90, 106, 120, 128, 136, 148, 150, 161, 172, 173, 181, 195, 205, 251, 262, 265, 287, 330, 330, 353, 395, 439, 471, 474, 500], "ζ = 1": [18, 40, 44, 77, 88, 90, 106, 118, 120, 140, 150, 153, 160, 170, 178, 183, 190, 197, 251, 252, 258, 305, 327, 332, 351, 400, 441, 465, 470, 502]}, "(0, 0, ζ)": {"ζ = 0": [0, 0, 0, 58, 102, 106, 118, 127, 132, 141, 148, 148, 162, 170, 176, 182, 194, 201, 244, 248, 269, 276, 334, 354, 377, 390, 437, 472, 485, 496], "ζ = 1/2*": [39, 49, 72, 85, 98, 109, 120, 123, 141, 145, 148, 151, 156, 160, 180, 193, 194, 196, 223, 225, 233, 253, 350, 356, 384, 423, 424, 466, 479, 484], "ζ = 1": [18, 40, 44, 77, 88, 90, 106, 118, 120, 140, 150, 153, 160, 170, 178, 183, 190, 197, 251, 252, 258, 305, 327, 332, 351, 400, 441, 465, 470, 502]}}, "density_of_states": {"bin_width_cm-1": 40, "percent_of_modes": [2, 11, 15, 14, 15, 8, 8, 1, 6, 6, 4, 5, 6]}, "mean_frequency_cm-1": 221, "mean_frequency_by_element_cm-1": {"K": 133, "Zn": 182, "O": 328}, "debye_temperature_of_the_mean_frequency_K": 424, "widest_gap_cm-1": 22, "branch_groups": [{"branches": 22, "range_cm-1": [0, 305], "kinetic_energy_percent": {"K": 54, "Zn": 23, "O": 23}}, {"branches": 8, "range_cm-1": [327, 505], "kinetic_energy_percent": {"O": 88, "Zn": 11}}], "zero_point_energy_meV_per_atom": 41.1, "vibrational_free_energy_meV_per_atom": {"50 K": 41, "100 K": 37, "200 K": 21, "298 K": -6, "600 K": -127, "1000 K": -347}, "vibrational_entropy_J_per_K_mol_atoms": {"50 K": 3.3, "100 K": 9.9, "200 K": 21.4, "298 K": 29.9, "600 K": 46.2, "1000 K": 58.7}, "isochoric_heat_capacity_J_per_K_mol_atoms": {"50 K": 6.2, "100 K": 13.1, "200 K": 19.7, "298 K": 22.2, "600 K": 24.2, "1000 K": 24.7}, "isochoric_specific_heat_at_298_K_J_per_g_K": 0.632, "mean_on_site_force_constant_N_per_m": {"K": 48, "Zn": 177, "O": 116}, "rms_displacement_along_one_axis_at_298_K_Å": {"K": 0.153, "Zn": 0.117, "O": 0.125}, "rms_displacement_along_one_axis_at_0_K_Å": {"K": 0.064, "Zn": 0.047, "O": 0.066}, "rms_displacement_by_axis_at_298_K_Å": {"K": {"a": 0.144, "b": 0.129, "c": 0.181}, "Zn": {"a": 0.119, "b": 0.125, "c": 0.105}, "O": {"a": 0.131, "b": 0.12, "c": 0.125}}}, "ground_state": {"method": "r²SCAN", "program": "dft", "energy_above_hull_meV_per_atom": 0, "magnetic_order": "none"}, "notes_on_the_results": {"notes": ["The optical frequencies at Γ are without the shift of the longitudinal modes, which takes none above the highest.", "The zone's boundary is listed only where a wave doubles the cell. The softest mode there has 88% of its kinetic energy on K and 11% on Zn, and moves the atoms mostly along c. K moves furthest."]}, "run_times": {"this_property": ["r²SCAN single point, 11 runs (10 atoms, 128 k-points): 11 to 20 s each on 4 vCPUs (AMD EPYC), summing to 2.7 min.", "r²SCAN single point, 31 runs (20 atoms, 64 k-points): 10 to 21 s each on 16 vCPUs, summing to 7.7 min.", "r²SCAN DFPT permittivity and Born charges with their ground state (10 atoms, 96 k-points, further k-points of its own for the field's response): 10 s on 16 vCPUs (AMD EPYC).", "phonopy, phonon spectrum and thermal properties from given force constants (10 atoms): 4 s on 4 vCPUs (AMD EPYC).", "phonopy, phonon density of states from given force constants (10 atoms): 2 s on 4 vCPUs (AMD EPYC).", "phonopy, phonon dispersion from given force constants (10 atoms): 1 s on 4 vCPUs (AMD EPYC).", "Together these used 2.3 vCPU-hours."]}}